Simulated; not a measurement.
{"formula": "BaYMn4P4", "space_group": "P4/mmm", "property": "relaxed structure and formation energy", "method": {"name": "r²SCAN", "program": "dft", "known_error": "On magnetic metals in our tests, it missed measured formation enthalpies by 0.08 eV per atom and volumes by 2% on average. Its competing phases and elements may have used any of our builds. Put on one zero, their energies agreed within 0.13 meV per atom in nine of ten, but about one magnetic run in fifty ended in another state."}, "notes": ["A learned potential took the relaxation's first steps, and DFT finished it. No distortion of lower symmetry was looked for, except any that an order of spins or orbitals brings, so the crystal may be unstable against one.", "The hull is built from a list of measured and predicted phases of these elements, in the same method. Most of those were relaxed by a learned potential and then loosely by DFT, which in a few left the potential's cell as it was.", "In our tests the cohesive energies of 22 transition metals missed by 0.4 eV per atom on average, and a compound carries its elements' errors in proportion.", "The states at the Fermi level are averaged over about 0.1 eV.", "A label such as P1 counts that element's sites, in the structure's order.", "Our list of phases has no other structure of this formula, so none was compared.", "r²SCAN can give a metal moments that are too large, or that the real one lacks, and can choose the wrong order.", "r²SCAN's large moments on Mn made several metals' volumes over 5% too large in our tests."], "values": {"formation_energy_eV_per_atom": -0.969, "energy_above_hull_meV_per_atom": 97, "cohesive_energy_eV_per_atom": 4.23, "band_gap_eV": 0.0, "states_at_fermi_level_per_eV_per_atom": 0.29, "unenhanced_sommerfeld_coefficient_mJ_per_K2_per_mol_of_atoms": 0.68, "density_g_per_cm3": 5.14, "volume_Å3_per_atom": 18.4, "magnetic_order": "antiferromagnetic", "kind_of_order_is_decided_in_this_method": true, "net_moment_μB_per_formula_unit": 0.0, "dimensions_of_bonding": 3, "is_polar": false, "nearest_neighbours_Å": {"Mn–P": 2.38, "Y–P": 3.08, "Ba–P": 3.38}, "neighbours": {"Ba": "8 P at 3.38 Å [BaP₈ cube]", "Y": "8 P at 3.08 Å and 8 Mn at 3.32 Å [distorted YP₈ cube]", "Mn": "4 P (2 at 2.38 and 2 at 2.39 Å), 4 Mn at 2.78 Å and 2 Y at 3.32 Å [MnP₄ tetrahedron]", "P1": "4 Mn at 2.38 Å, 1 P at 2.64 Å and 4 Y at 3.08 Å", "P2": "4 Mn at 2.39 Å and 4 Ba at 3.38 Å"}, "shortest_distances_of_other_pairs_Å": {"Ba–Mn": 3.83, "Ba–Ba": 3.93, "Y–Y": 3.93}, "lowest_mixture_of_other_formulas": [{"formula": "BaMn2P2", "space_group": "I4/mmm", "share_of_atoms": 0.5, "formation_energy_eV_per_atom": -1.051, "structure_is_from": "the Materials Project"}, {"formula": "Mn2P", "space_group": "Pnma", "share_of_atoms": 0.3, "formation_energy_eV_per_atom": -0.553, "structure_is_by_analogy": true}, {"formula": "YP", "space_group": "Fm-3m", "share_of_atoms": 0.2, "formation_energy_eV_per_atom": -1.872, "structure_is_from": "the Materials Project"}], "energy_above_that_mixture_meV_per_atom": 97}, "structure": {"cell": {"a": 3.927, "c": 11.929}, "sites": [["Ba", "1a", 0, 0, 0], ["Y", "1d", 0.5, 0.5, 0.5], ["Mn", "4i", 0, 0.5, 0.276], ["P", "2g", 0, 0, 0.3893], ["P", "2h", 0.5, 0.5, 0.1613]], "relaxed_in": "r²SCAN", "before_relaxation": {"source": "a calculated one, made by putting other elements into a structure from the Materials Project or the Crystallography Open Database and relaxing it with the learned potential PET-OMat", "space_group": "P4/mmm", "cell": {"a": 3.777, "c": 11.664}, "sites": [["Ba", "1a", 0, 0, 0], ["Y", "1d", 0.5, 0.5, 0.5], ["Mn", "4i", 0, 0.5, 0.2841], ["P", "2g", 0, 0, 0.3896], ["P", "2h", 0.5, 0.5, 0.1723]]}}, "notes_on_the_results": {"notes": ["Through its 8 P, Ba shares faces with 4 Ba, edges with 4 Ba and 8 Mn, and corners with 16 Mn. Through its 8 P, Y shares faces with 4 Y, edges with 4 Y and 8 Mn, and corners with 16 Mn. Through its 4 P, Mn shares edges with 2 Ba, 2 Y and 4 Mn, and corners with 4 Ba, 4 Y and 4 Mn (Mn–P–Mn 110 to 111°).", "The formation energy is relative to bcc Ba, hcp Y (ferromagnetic in r²SCAN, unlike the real metal; the moments lower that metal by about 40 meV per Y atom), antiferromagnetic δ-Mn (lower in r²SCAN than its usual form) and black P (measured enthalpies usually start from red P or else from white P, which lies higher).", "The Mn₂P in the mixture lies 18 meV per atom below a measured form, which is in space group P-62m (COD 1539073).", "It has no gap, as the valence and conduction bands overlap, by at least 0.69 eV."]}, "run_times": {"relaxation_and_ground_state": ["r²SCAN single point, 4 runs (spin-polarised): from 6 s (10 atoms, 50 k-points) to 66 s (10 atoms, 588 k-points) on 4 vCPUs, summing to 2.2 min.", "r²SCAN relaxation, 4 runs (10 atoms, 256 k-points): from 9 s (2 steps) to 62 s (spin-polarised, 7 steps) on 4 vCPUs, summing to 2.1 min.", "r²SCAN single point, 23 runs: from 5 s (10 atoms, 196 k-points, light settings) to 45 s (20 atoms, 98 k-points, spin-polarised, light settings) on 4 vCPUs, summing to 7.4 min.", "r²SCAN single point, 9 runs (20 atoms, spin-polarised): from 13 s (100 k-points, light settings) to 42 s (324 k-points) on 16 vCPUs (Intel Xeon), summing to 3.1 min.", "r²SCAN relaxation, 2 runs (spin-polarised): 22 s (10 atoms, 196 k-points, 7 steps) and 36 s (20 atoms, 128 k-points, 6 steps) on 16 vCPUs (Intel Xeon).", "r²SCAN single point with band energies, 3 runs (20 atoms, 324 k-points, spin-polarised): from 33 s (bands at 26 k-points) to 75 s (bands at 224 k-points) on 16 vCPUs (Intel Xeon), summing to 2.5 min.", "Together these used 2.5 vCPU-hours."]}}